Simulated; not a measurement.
{"formula": "SrRuO3", "space_group": "Pnma", "property": "dilute substitutional solute", "of": {"solute": "N", "on_the_site_of": "O"}, "method": {"name": "r²SCAN supercell, relaxed in a fixed cell and corrected for its strain", "program": "dft", "known_error": "In pure non-magnetic metals, plain r²SCAN missed 22 measured heats of solution by 0.13 eV on average and up to 0.5, 32 changes of volume by 0.6 Å³ and up to 3.8, with transition metals' the worst, and 18 bindings with a vacancy by 0.07 eV and up to 0.2, and all three heats at saturation were 0.3 to 0.7 eV too high; no compound was checked; no magnet was checked in this functional."}, "notes": ["No site between the atoms was calculated. Each relaxation kept its starting symmetry, so a lower form with less would have been missed. Zero-point motion and the entropy of vibrations are left out.", "An element's sites are numbered in the order in which the structure lists them.", "The remaining notes are on the crystal's structure and ground state.", "Without a U, r²SCAN can turn an insulating oxide or halide with moments into a metal.", "r²SCAN can give a metal moments that are too large, or that the real one lacks, and can choose the wrong order."], "caution": "The crystal's structure or ground state is in some doubt; see the notes after the results.", "structure": {"cell": {"a": 5.544, "b": 7.846, "c": 5.579}, "sites": [["Sr", "4c", 0.0231, 0.25, 0.4966], ["Ru", "4a", 0, 0, 0], ["O", "4c", 0.4957, 0.25, 0.5564], ["O", "8d", 0.2208, 0.5294, 0.721]], "relaxed_in": "r²SCAN", "starting_structure": "a calculated one from the Materials Project"}, "values": {"replaces": "O", "site": ["O", "4c", 0.4957, 0.25, 0.5564], "heat_of_solution_from_its_element_eV": 0.67, "chemical_potential_of_the_replaced_atom_for_that_heat_from_its_element_eV": -1.98, "heat_of_solution_at_saturation_eV": 0.67, "change_of_volume_Å3_per_solute_atom": 0.1}, "ground_state": {"method": "r²SCAN", "program": "dft", "energy_above_hull_meV_per_atom": 0, "magnetic_order": "ferromagnetic"}, "notes_on_the_results": {"notes": ["One atom of N took the place of one of O in a ferromagnetic supercell of 80 atoms that repeats every 11.1 Å, and the atoms were relaxed in the fixed cell. Each of two unlike sites was calculated.", "Its heat of solution on O1 is 0.67 eV, counted from N₂ molecules. That is for the growth of the host that favours the solute most, with a chemical potential, counted from the element at 0 K, of −1.98 eV for O, in equilibrium with elemental Ru and solid Sr₄Ru₃O₁₀ from the Materials Project. It would be 0.68 eV on O2. None of the compounds of N that were calculated would form first in that growth, so the heat at saturation is the same. The higher that is, the less dissolves there. The other elements' sites weren't calculated, and may be cheaper.", "Relaxing moves the nearest atoms: 2 Ru by 0.19 Å inwards on average. By the cell's stress and the host's bulk modulus, each atom of N would hardly change the crystal's volume, by 0.1 Å³. The N has next to no moment. It changes the crystal's net moment by −3.00 μB.", "The remaining notes are on the crystal's structure and ground state.", "The ground state leaves out spin–orbit coupling, which is strong on Ru, and can change or remove the moments, and with them the order and any gap."]}, "run_times": {"this_property": ["Choice of a supercell: 3 s on 16 vCPUs (AMD EPYC).", "r²SCAN single point (20 atoms, 576 k-points, spin-polarised): 87 s on 4 vCPUs (Intel Xeon 6975P-C).", "r²SCAN single point, 3 runs (spin-polarised): from 32 s (20 atoms, 576 k-points) to 8.1 min (80 atoms, 144 k-points) on 16 vCPUs (AMD EPYC), summing to 9.2 min.", "r²SCAN single point (80 atoms, 144 k-points, spin-polarised): 8.8 min on 32 vCPUs (AMD EPYC).", "r²SCAN relaxation in a fixed cell, 4 runs (80 atoms, 16 k-points, spin-polarised): from 89 s (5 steps) to 3.2 min (7 steps) on 16 vCPUs (AMD EPYC), summing to 9.9 min.", "Together these used 9.9 vCPU-hours.", "Its runs, timed or not, include those on the perfect crystal, but not any shared ones behind its elements' energies and its competing phases."]}}